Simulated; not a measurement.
{"formula": "PrCuCd", "space_group": "P-62m", "property": "plasma frequency and Fermi velocity", "method": {"name": "r²SCAN", "program": "Our DFT code and BoltzTraP2 26.3.1", "known_error": "In our tests on 28 metals, its plasma frequencies missed the measured ones by 13% in the median and were mostly too high, most of all in the magnets Fe and FeSn, at 1.7 and 2.6 times the measured."}, "notes": ["BoltzTraP2 interpolated the bands from 228 irreducible k-points. The sums over the Fermi surface are at 300 K, without spin–orbit coupling. The plasma frequency is Drude's, unscreened. All electrons are taken to have one mean free path λ, which isn't calculated. Correlations that make electrons heavier are left out.", "The remaining notes are on the crystal's structure and ground state.", "Pr is calculated as trivalent, with its 4f electrons held in the core, so their moment and levels are left out. Its PAW file is pslibrary's, regenerated with an added f projector that was set by agreement with VASP."], "values": {"plasma_frequency_eV": 3.68, "rms_fermi_velocity_1e5_m_per_s": 3.59, "resistivity_times_mean_free_path_1e-16_ohm_m2": 14.5, "lowest_plasma_frequency_eV": 3.24, "highest_plasma_frequency_eV": 4.43, "resistivity_times_mean_free_path_along_best_axis_1e-16_ohm_m2": 10.1, "resistivity_times_mean_free_path_along_worst_axis_1e-16_ohm_m2": 18.7}, "structure": {"cell": {"a": 7.597, "c": 4.066}, "sites": [["Pr", "3f", 0.4144, 0, 0], ["Cu", "1a", 0, 0, 0], ["Cu", "2d", "1/3", "2/3", 0.5], ["Cd", "3g", 0.7576, 0, 0.5]], "relaxed_in": "r²SCAN", "starting_structure": "a calculated one from the Materials Project"}, "ground_state": {"method": "r²SCAN", "program": "our DFT code", "energy_above_hull_meV_per_atom": 17, "magnetic_order_without_4f_moments": "none"}, "notes_on_the_results": {"notes": ["The plasma frequency is 3.24 eV in the ab plane and 4.43 along c, with a root mean square of 3.68. On their own k-mesh, these sums have 0.91 states per eV and atom at the Fermi level.", "The resistivity times λ is 18.7 × 10⁻¹⁶ Ω m² in the ab plane and 10.1 along c, with a harmonic mean of 14.5."]}, "run_times": {"this_property": ["Our DFT code, r²SCAN single point with band energies (9 atoms, 270 k-points, bands at 49 k-points): 32 s on 4 vCPUs (AMD EPYC).", "Our DFT code, r²SCAN single point with band energies, 4 runs (9 atoms, 270 k-points): from 13 s (bands at 108 k-points) to 23 s (bands at 320 k-points) on 16 vCPUs (AMD EPYC), summing to 78 s.", "BoltzTraP2, band interpolation and Boltzmann transport, 3 runs (9 atoms, 6 bands): from 3 s (49 irreducible k-points) to 4 s (228 irreducible k-points) on 4 vCPUs (AMD EPYC), summing to 11 s.", "Together these used 24 vCPU-minutes."]}}